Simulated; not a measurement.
{"subject": "Diffusion of one Ni adatom on Au(111)", "series": ["Adatoms on Au(111), in which the adatom changes", "Ni adatoms on metals' close-packed faces, in which the substrate's metal changes"], "substrate": "The cell has Au₆₄ and one adatom, in 11.60 × 11.60 Å at 60°, and is 22.6 Å high. It was cut from the fcc crystal (a = 4.101 Å in r²SCAN+rVV10), with close-packed rows along x, and its lowest 32 atoms are held. The clean slab was relaxed in each semilocal method, also from one random shake, which found nothing lower by over 0.02 eV. No other reconstruction was tried, whatever the real face does.", "method": {"r²SCAN+rVV10": "Plane-wave PAW in the DFT code, with a cutoff of 510 eV (the middle of a smooth one), 3 × 3 k-points centred on Γ, Gaussian smearing of 0.15 eV extrapolated to zero, and a dipole correction. Spin is collinear, with a free moment. Each site and saddle is converged to 0.03 eV/Å on DFT's own forces, and each saddle's DFT curvature along its path is negative or nearly zero, unless a doubt says otherwise. Forces had an SCF tolerance of 1e-6 eV an atom, which is looser than the default. Each energy had the default, and the program's search for lower electronic states.", "PBEsol": "Converged in the same way at its own lattice constant (-0.4%), with a cutoff of 420 eV. Its points began at r²SCAN+rVV10's, and it had no search of its own for other sites or paths.", "RPBE": "Converged in the same way at its own lattice constant (+2.4%), with a cutoff of 420 eV. Its points began at r²SCAN+rVV10's, and it had no search of its own for other sites or paths.", "search": "The learned potential PET-OMat-S v1.0.0, corrected to this case's 22 r²SCAN+rVV10 points, proposed the structures. From 6 unlike places it found 2 sites and traced 2 paths between sites, and 4 exchanges with one surface atom, of which DFT followed the lowest if it came within about 0.6 eV of the hops. Every energy here is DFT's, but which sites a saddle joins, and the stability of each point in other directions, rest on that corrected potential.", "left_out": "The energies have no zero-point or thermal part, and no spin–orbit coupling. The cell is neutral, and the surface has no defects but those named."}, "known_errors": ["Against 87 measured barriers on flat faces, mostly of metals, r²SCAN+rVV10's median error is 26% (0.08 eV), more often too high than too low, which misses our mark of 20%. Between cases that share an adatom or a substrate and differ by over 0.1 eV, it has the right order in 169 of 186 pairs, with a mean error of 47% of the mean difference. The measurements have errors too, and those of different laboratories sometimes differ severalfold. On the 67 that all three have, the median errors are 25% in r²SCAN+rVV10, 26% in PBEsol and 19% in RPBE.", "Against 26 measured adsorption energies of metal atoms, nearly all on metals, r²SCAN+rVV10's median error is 26% (0.53 eV; always guessing the measured median gives 15%), and it binds too strongly in 21. That misses our mark of 10%.", "A harder search from other starts, begun on another potential, was made for 24 random cases of this sort. It changed none of 31 barriers by over 0.03 eV, and 2 more had a value in only one of the searches. Rearranged structures are only met by chance, and it met one over 0.1 eV below the usual search's lowest in 1 of those cases. In one its lowest site was 1.6 eV (20%) higher.", "In 15 random cases on flat metals, two more layers with a finer k-mesh and more vacuum changed barriers by a mean of 0.01 eV (2% of their mean size) and at most 0.03 eV, and adsorption energies by a mean of 0.04 eV (1% or less of their mean size) and at most 0.14 eV. In 1 case the larger cell gave no barrier. In one more the two cells' lowest sites were unlike structures, 2.8 eV apart.", "In 11 random cases on flat metals, a wider cell changed barriers by a mean of 0.01 eV (3% of their mean size) and at most 0.07 eV, and adsorption energies by a mean of 0.04 eV (1% of their mean size) and at most 0.11 eV. In one more the two cells' lowest sites were unlike structures, 1.1 eV apart."], "meanings": "An adsorption energy is from the clean slab and the free atom, and is negative where the atom binds. A barrier for hopping is the highest saddle on the lowest route that was found from the adatom's lowest site to a copy of it, less that site's energy. A structure counts as rearranged, and not as a site, if an atom of the slab has left its place, or if the adatom lies over 2 Å below where it would touch the slab from above (by covalent radii). In an exchange the adatom takes a surface atom's place, and that atom becomes the adatom. Its barrier also counts from the lowest site.", "energies_eV": {"barrier for hopping, in the easiest direction": {"r²SCAN+rVV10": 0.108, "PBEsol": 0.155, "RPBE": 0.111}, "barrier for exchange with a surface atom": {"r²SCAN+rVV10": 0.684, "PBEsol": 0.927, "RPBE": 0.505}, "adsorption energy": {"r²SCAN+rVV10": -3.026, "PBEsol": -3.576, "RPBE": -2.512}}, "agreement_between_methods": ["The barrier for hopping spans 0.047 eV among these 3 methods, or 38% of their mean size.", "The adsorption energy spans 1.064 eV among these 3 methods, or 35% of their mean size.", "Of the easiest hop and exchange, the easiest hop is lower in r²SCAN+rVV10, PBEsol and RPBE.", "They agree on the sign of each energy that more than one of them gives."], "rates_per_second": {"about": "At 25, 100, 250 and 400 °C, for crossing one copy of that saddle from the site that its barrier counts from, by transition-state theory with no tunnelling or recrossing. Every method takes r²SCAN+rVV10's prefactors, which treat the adatom alone, on a held slab, as a quantum harmonic oscillator. The prefactors haven't been checked against measurements, and an error of 0.1 eV in a barrier changes a rate 49-fold at 25 °C and 5.6-fold at 400 °C.", "hopping, in the easiest direction": {"prefactor": "3.2e12, 3.2e12, 3.2e12, 3.2e12 (from vibrations of 4.0, 4.1 and 5.7 THz at the site, and 5.1 and 5.8 THz across the saddle)", "note": "The barrier is under 3 kT from 250 °C in r²SCAN+rVV10 and RPBE, and from 400 °C in PBEsol. The motion is then no longer by separate hops, and the rate is only a scale.", "r²SCAN+rVV10": "4.8e10, 1.1e11, 2.9e11, 4.9e11", "PBEsol": "7.7e9, 2.6e10, 1.0e11, 2.2e11", "RPBE": "4.2e10, 1.0e11, 2.7e11, 4.7e11", "fastest_over_slowest": "6.2, 4.3, 2.8, 2.2"}, "exchange with a surface atom": {"prefactor": "3.2e12, 3.2e12, 3.2e12, 3.2e12 (assumed to be that for hopping in the easiest direction, so these rates may be tenfold off or more)", "r²SCAN+rVV10": "8.8e0, 1.8e3, 8.2e5, 2.4e7", "PBEsol": "6.8e-4, 9.6e-1, 3.7e3, 3.6e5", "RPBE": "9.3e3, 4.8e5, 4.3e7, 5.3e8", "fastest_over_slowest": "1.4e7, 5.0e5, 1.2e4, 1.4e3"}}, "routes_in_r²SCAN+rVV10": {"barrier for hopping, in the easiest direction": "Routes of this height span the whole plane. On the corrected potential one of them has 2 moves, of 1.7 and 1.7 Å, and advances by (-2.9, 0.0) Å.", "barrier for exchange with a surface atom": "On the corrected potential the Au atom that is pushed out ends 2.5 Å from where the adatom was."}, "sites_and_saddles_in_r²SCAN+rVV10": {"lowest site": {"place": "an fcc hollow (above no atom of the second layer)", "nearest_neighbours_A": "2 Au at 2.47, 1 Au at 2.48", "height_over_the_clean_slab's_outermost_atom_A": 1.74, "most_displaced_atom_of_the_slab": "Au, by 0.12 Å", "adatom's_Bader_charge_e": 0.4, "adatom's_Hirshfeld_moment_muB": 1.11, "cell's_moment_muB": 0.79, "change_in_the_work_function_eV": -0.43, "atoms_around_the_adatom_A": "Ni 0.00 0.00 0.00; Au -0.01 1.78 -1.71; Au 1.54 -0.90 -1.71; Au -1.55 -0.90 -1.71; Au 2.89 1.67 -1.74; Au -0.01 -3.36 -1.74; Au -2.91 1.67 -1.74"}, "saddle of the hop": {"energy_over_the_lowest_site_eV": 0.108, "place": "a bridge", "nearest_neighbours_A": "2 Au at 2.44, 1 Au at 2.75, 1 Au at 2.92", "height_over_the_clean_slab's_outermost_atom_A": 1.7, "most_displaced_atom_of_the_slab": "Au, by 0.24 Å", "adatom's_Bader_charge_e": 0.41, "adatom's_Hirshfeld_moment_muB": 1.12, "cell's_moment_muB": 1.01, "change_in_the_work_function_eV": -0.41, "adatom's_rough_share_of_the_motion_along_the_path": 0.89, "atoms_around_the_adatom_A": "Ni 0.00 0.00 0.00; Au 0.75 -1.50 -1.76; Au -0.94 1.41 -1.76; Au 1.96 1.15 -1.55; Au -2.14 -1.22 -1.56; Au 0.62 0.37 -4.07; Au 3.59 -1.31 -1.70; Au 0.65 3.78 -1.70"}, "saddle of the exchange": {"energy_over_the_lowest_site_eV": 0.684, "nearest_neighbours_A": "1 Au at 2.36, 1 Au at 2.44, 1 Au at 2.45", "height_over_the_clean_slab's_outermost_atom_A": 1.31, "most_displaced_atom_of_the_slab": "Au, by 1.76 Å, with its neighbours 1 Ni at 2.36, 2 Au at 2.66 Å", "adatom's_Bader_charge_e": 0.46, "adatom's_Hirshfeld_moment_muB": 1.12, "cell's_moment_muB": 1.09, "change_in_the_work_function_eV": -0.14, "adatom's_rough_share_of_the_motion_along_the_path": 0.47, "atoms_around_the_adatom_A": "Ni 0.00 0.00 0.00; Au -2.05 -1.16 0.11; Au 1.91 -0.64 -1.37; Au 0.36 2.00 -1.36; Au 0.13 -2.84 -1.18; Au -2.45 1.62 -1.20; Au 0.28 -1.44 -3.65; Au -1.13 1.00 -3.65; Au 3.26 1.91 -1.34"}, "end of the exchange": {"nearest_neighbours_A": "1 Au at 2.44, 1 Au at 2.55, 2 Au at 2.68, 2 Au at 2.70, 2 Au at 2.83", "height_over_the_clean_slab's_outermost_atom_A": -0.34, "most_displaced_atom_of_the_slab": "Au, by 2.04 Å, with its neighbours 1 Ni at 2.44, 1 Au at 2.70, 1 Au at 2.71 Å", "place": "in the place of the atom that it pushed out", "adatom's_Bader_charge_e": 0.43, "adatom's_Hirshfeld_moment_muB": 0.72, "cell's_moment_muB": 0.69, "change_in_the_work_function_eV": -0.16, "atoms_around_the_adatom_A": "Ni 0.00 0.00 0.00; Au -0.01 -1.35 2.04; Au 0.00 1.48 -2.08; Au 1.42 -1.05 -2.02; Au -1.42 -1.05 -2.01; Au 1.43 2.27 0.34; Au -1.43 2.27 0.34; Au 2.80 -0.23 0.35; Au -2.80 -0.23 0.35; Au 1.51 -2.81 0.34; Au -1.52 -2.81 0.34; Au 2.90 1.46 -2.04; Au -2.90 1.45 -2.04; Au 0.00 -3.57 -2.03"}, "other site 1": {"energy_over_the_lowest_site_eV": 0.041, "place": "an hcp hollow (above an atom of the second layer)", "nearest_neighbours_A": "2 Au at 2.48, 1 Au at 2.49", "height_over_the_clean_slab's_outermost_atom_A": 1.76, "most_displaced_atom_of_the_slab": "Au, by 0.11 Å", "adatom's_Bader_charge_e": 0.41, "adatom's_Hirshfeld_moment_muB": 1.12, "cell's_moment_muB": 0.92, "change_in_the_work_function_eV": -0.44, "atoms_around_the_adatom_A": "Ni 0.00 0.00 0.00; Au 0.02 -1.76 -1.74; Au -1.52 0.90 -1.74; Au 1.55 0.90 -1.73; Au -2.89 -1.67 -1.75; Au 2.93 -1.66 -1.75; Au 0.02 3.37 -1.75; Au 0.02 0.01 -4.13"}}, "clean_surface": {"work_function_eV": {"r²SCAN+rVV10": 5.18, "PBEsol": 5.23, "RPBE": 4.95}, "top_layer's_d_band_centre_from_the_Fermi_level_eV": {"r²SCAN+rVV10": {"Au": -3.71}}}, "free_atom": {"moment_muB": {"r²SCAN+rVV10": 2.0, "PBEsol": 2.0, "RPBE": 2.0}}, "run_times": ["r²SCAN+rVV10 relaxation of a bulk metal in the DFT code (1 atoms): 8 s on 8 vCPUs (AMD EPYC).", "r²SCAN+rVV10 relaxation of a clean slab (64 atoms): 400 s on 16 vCPUs (AMD EPYC).", "search for sites and paths on the learned potential PET-OMat-S v1.0.0 (65 atoms): 97 s on 8 vCPUs (Intel Xeon).", "r²SCAN+rVV10 single points that steer the search in the DFT code, 6 runs (65 atoms): 476 to 1,520 s each on 16 vCPUs (AMD EPYC, Intel Xeon).", "search for sites and paths on the learned potential PET-OMat-S v1.0.0, corrected to the DFT points so far, 4 runs (65 atoms): 142 to 192 s each on 8 vCPUs (AMD EPYC).", "r²SCAN+rVV10 points that settle a minimum, and its search for lower states, in the DFT code, 3 runs (65 atoms): 1,151 to 1,436 s each on 16 vCPUs (Intel Xeon).", "r²SCAN+rVV10 points that settle a saddle, and its search for lower states, in the DFT code, 3 runs (65 atoms): 695 to 5,275 s each on 16 vCPUs (AMD EPYC, Intel Xeon).", "r²SCAN+rVV10 single point of a clean slab, with the search for lower states, in the DFT code (64 atoms): 573 s on 16 vCPUs (AMD EPYC).", "r²SCAN+rVV10 states of a free atom in the DFT code (1 atoms): 150 s on 8 vCPUs (AMD EPYC).", "r²SCAN+rVV10 single points for the adatom's vibrations in the DFT code, 2 runs (65 atoms): 1,895 to 4,219 s each on 16 vCPUs (AMD EPYC).", "PBEsol relaxation of a bulk metal in the DFT code (1 atoms): 7 s on 8 vCPUs (AMD EPYC).", "PBEsol relaxation of a clean slab, 2 runs (64 atoms): 18 to 185 s each on 16 vCPUs (AMD EPYC).", "PBEsol single point of a clean slab, with the search for lower states, in the DFT code (64 atoms): 193 s on 16 vCPUs (AMD EPYC).", "PBEsol states of a free atom in the DFT code (1 atoms): 58 s on 8 vCPUs (AMD EPYC).", "PBEsol points that settle a minimum, and its search for lower states, in the DFT code, 2 runs (65 atoms): 352 to 620 s each on 16 vCPUs (Intel Xeon).", "PBEsol points that settle a saddle, and its search for lower states, in the DFT code, 2 runs (65 atoms): 295 to 354 s each on 16 vCPUs (AMD EPYC).", "RPBE relaxation of a bulk metal in the DFT code (1 atoms): 7 s on 8 vCPUs (AMD EPYC).", "RPBE relaxation of a clean slab, 2 runs (64 atoms): 19 to 195 s each on 16 vCPUs (AMD EPYC).", "RPBE single point of a clean slab, with the search for lower states, in the DFT code (64 atoms): 187 s on 16 vCPUs (AMD EPYC).", "RPBE states of a free atom in the DFT code (1 atoms): 18 s on 8 vCPUs (AMD EPYC).", "RPBE points that settle a minimum, and its search for lower states, in the DFT code, 2 runs (65 atoms): 303 to 473 s each on 16 vCPUs (Intel Xeon).", "RPBE points that settle a saddle, and its search for lower states, in the DFT code, 2 runs (65 atoms): 346 to 717 s each on 16 vCPUs (AMD EPYC, Intel Xeon)."]}